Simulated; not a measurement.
{"formula": "MgHgSi2P4", "space_group": "I-4", "property": "point defect", "of": {"defect": "interstitial H"}, "method": {"name": "HSE06 supercell at one k-point, with the atoms held where r²SCAN left them after a search in PBEsol, and corrected for its size", "program": "VASP 6.6.1, with our DFT code for the band gap and the permittivities, and pydefect 0.10.1 for the correction", "known_error": "Hydrogen's levels were 0.09 eV from measured ones on average in eight semiconductors."}, "notes": ["Charges from +1 to −1 were calculated, in a supercell of 48 atoms whose images lie 10.4 Å apart. There, at one mean-value k-point, away from Γ, VASP relaxed ten defect structures with PBEsol, and then, with r²SCAN, the best at each charge that the defect held. A relaxation stops, often at its first step in the second functional, once it is predicted to gain under 4 meV more in the first or 8 meV in the second, and that gain is counted. One that runs out of steps may have up to 50 meV left. The size correction (after Kumagai and Oba) uses a static permittivity of 12.2 to 13.0 by axis.", "VASP then ran HSE06 on three of the defect's structures and on the perfect cell, with the atoms held. Those are the states that were stable in r²SCAN or might become so, and the hybrid hasn't tested any other charge. The valence-band top is the perfect cell's highest level, moved by r²SCAN's step from its k-point to the true top, and the gap of 2.2 eV is HSE06's by our DFT code. These values leave out spin–orbit coupling, which hardly changes the ground state's gap.", "Only its likeliest places were calculated, so a lower one may have been missed. Only the nearest neighbours are listed, so longer bonds may be left out.", "The remaining notes are on the crystal's structure and ground state.", "The gap in r²SCAN is typically 20 to 30% too narrow, by our tests."], "structure": {"cell": {"a": 5.675, "c": 10.427}, "sites": [["Mg", "2a", 0, 0, 0], ["Hg", "2c", 0, 0.5, 0.25], ["Si", "2b", 0, 0, 0.5], ["Si", "2d", 0, 0.5, 0.75], ["P", "8g", 0.2064, 0.7467, 0.6231]], "relaxed_in": "r²SCAN", "starting_structure": "a calculated one from the Open Quantum Materials Database"}, "values": {"host_band_gap_eV": 2.2, "stable_charges": [1, -1], "transition_levels": [{"charges": "+1/-1", "above_valence_band_eV": 1.6, "below_conduction_band_eV": 0.6}]}, "ground_state": {"method": "r²SCAN", "program": "our DFT code", "energy_above_hull_meV_per_atom": 0, "magnetic_order": "none"}, "notes_on_the_results": {"notes": ["As the Fermi level rises through the gap, the defect's charge goes from +1 to −1. (+1/−1) lies 1.60 eV above the valence-band top and 0.60 eV below the conduction-band bottom. It takes more than one electron at once (negative U), and there the charge 0 lies 0.53 eV higher.", "Counting from the valence-band top, the study from r²SCAN's energies, in the same gap, has (+1/−1) at 1.54 eV.", "At a charge of +1, it has 1 P at 1.42 Å. At a charge of −1, it has 1 Si at 1.56 Å and 1 Mg at 2.13 Å."]}, "run_times": {"this_property": ["Our DFT code, r²SCAN single point (8 atoms, 4×4×4 k-mesh): 7 s on 4 vCPUs (AMD EPYC).", "Our DFT code, HSE06 single point with band energies (8 atoms, 4×4×4 k-mesh, bands at 6 k-points): 59 s on 16 vCPUs (AMD EPYC).", "Our DFT code, r²SCAN single point with band energies (8 atoms, 5×5×5 k-mesh, bands at 4 k-points): 7 s on 4 vCPUs (AMD EPYC).", "Our DFT code, r²SCAN DFPT Γ-point phonons, permittivity and Born charges with their ground state (8 atoms, 5×5×5 k-mesh, further k-points of its own for the field's response): 32 s on 16 vCPUs (AMD EPYC).", "pydefect, finite-size charge corrections, 12 runs: 2 s each on 4 vCPUs, summing to 24 s.", "Its runs, timed or not, include those on the perfect crystal, and the semilocal search for the defect's structures."]}}